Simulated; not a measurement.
{"formula": "LiGdF4", "space_group": "I4_1/a", "property": "relaxed structure and ground state", "method": {"name": "r²SCAN", "program": "VASP 6.6.1", "in_general": "The crystal is relaxed with density functional theory in VASP, a plane-wave PAW code, using r²SCAN, a meta-GGA functional, with spin. DFT starts from a learned potential's guess (PET-MAD or PET-OMat) where that lies near the starting structure, and from the starting structure too where the guess goes far. A few collinear magnetic orders are tried wherever a moment survives, and the relaxation keeps the starting symmetry unless such an order lowers it. All this is at 0 K, for perfectly ordered crystals, without zero-point energy, spin–orbit coupling, a Hubbard U or long-range dispersion forces. VASP gives the energies, forces and stresses, and our own optimiser moves the atoms and the cell, with the stress corrected for the finite cutoff."}, "caution": "Some of these results are doubtful; see the notes after them.", "values": {"volume_Å3_per_atom": 12.37, "density_g_per_cm3": 5.37, "formation_energy_eV_per_atom": -4.009, "cohesive_energy_eV_per_atom": 5.5, "band_gap_eV": 6.48, "least_direct_gap_eV": 6.48, "magnetic_order": "antiferromagnetic", "net_spin_moment_μB_per_formula_unit": 0.0, "largest_atomic_spin_moment_μB": 6.87}, "structure": {"origin_choice": 2, "cell": {"a": 5.206, "c": 10.952}, "sites": [["Li", "4a", 0, 0.25, 0.125], ["Gd", "4b", 0, 0.25, 0.625], ["F", "16f", 0.1602, 0.0283, 0.7946]], "relaxed_in": "r²SCAN", "starting_structure": "a calculated one, made by putting other elements into a structure from the Materials Project or the Crystallography Open Database and relaxing it with the learned potential PET-OMat", "before_relaxation": {"space_group": "I4_1/a", "origin_choice": 2, "cell": {"a": 5.285, "c": 11.048}, "sites": [["Li", "4a", 0, 0.25, 0.125], ["Gd", "4b", 0, 0.25, 0.625], ["F", "16f", 0.1624, 0.0298, 0.7948]]}}, "notes_on_the_results": {"notes": ["Relaxed LiGdF₄: space group I4_1/a, 12 atoms in the primitive cell, 12.37 Å³ per atom, 5.37 g/cm³", "Neighbours: Li has 4 F at 1.89 Å [LiF₄ tetrahedron, angles 103 to 124°]. Gd has 8 F (4 at 2.29 and 4 at 2.34 Å) [GdF₈ triangular dodecahedron]. F has 1 Li at 1.89 Å and 2 Gd at 2.29 and 2.34 Å. The shortest Li–Gd distance is 3.68 Å, Li–Li 3.78 Å and Gd–Gd 3.78 Å.", "Formation energy: −4.009 eV per atom, from bcc Li (space group Im-3m), ferromagnetic hcp Gd (space group P6_3/mmc) and F₂ molecules.", "Magnetism: undecided, since the lowest states are too close to rank with confidence. One has a net moment of 7.0 μB per formula unit, and the results here are for another, which is antiferromagnetic, with no net moment. Spins are opposed in all of the Gd–Gd pairs at 3.78 Å and in none at 5.21 Å. The spins form alternating (001) layers, 2.7 Å apart. The moments within atomic spheres, whose radii are about 0.4 of each atom's shortest bond and so grow with it, are Gd ±6.87 μB.", "This is the lowest state found from seven collinear starts. On the structure relaxed from parallel spins, rougher runs with fewer k-points give the states these energies in meV per Gd, by the share of Gd–Gd pairs that are opposed: this order (all at 3.78 Å, none at 5.21 Å and all at 6.43 Å), −0.4; parallel, 0; half at 3.78 Å, none at 5.21 Å and half at 6.43 Å, +1.1; 3/4 at 3.78 Å, half at 5.21 Å and half at 6.43 Å, +11.9. With the full k-points, and relaxed only where that promised a gain, this state lies 0.4 meV per Gd below parallel spins. This order promised next to none, so its structure is the one to which the parallel start relaxed. The gap depends on the order: in r²SCAN and on the same k-points, the other state, with a net moment of 7.0 μB per formula unit, has a gap that is 0.09 eV narrower. The list leaves out further states, from +12.0 up.", "Band gap (r²SCAN): 6.48 eV, direct, at a point near k = (0.23, 0.24, 0.99). The conduction bands are as low at a point near k = (0.25, 0.25, 0), to within 0.01 eV. Here k is in the reciprocal axes of the conventional cell."]}, "run_times": {"this_calculation": ["VASP, r²SCAN single point, 5 runs (spin-polarised, light settings): from 3.3 min (12 atoms, 32 k-points) to 11 min (24 atoms, 16 k-points) on 4 vCPUs (AMD EPYC), summing to 29 min.", "VASP, r²SCAN single point, 6 runs (spin-polarised): from 4.1 min (12 atoms, 128 k-points) to 25 min (48 atoms, 16 k-points, light settings) on 16 vCPUs, summing to 55 min.", "The learned potential PET-OMat, finite-difference Hessian to precondition DFT's relaxation (12 atoms): 9 s on 4 vCPUs (AMD EPYC).", "VASP, r²SCAN relaxation (12 atoms, 32 k-points, spin-polarised, 2 steps): 4.2 min on 16 vCPUs (AMD EPYC).", "VASP, r²SCAN single point with band energies (12 atoms, 128 k-points, bands at 147 k-points, spin-polarised): 10 min on 16 vCPUs (Intel Xeon).", "Together these used 20 vCPU-hours."]}}